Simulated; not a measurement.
{"material": "I4₁/amd YSi₂(101) on I4/m Hf₅Te₄(110)", "family": "joints between two conductors", "design": {"substrate": "Hf5Te4", "film": "YSi2", "fit": 1}, "method": "One abrupt interface between two stoichiometric slabs in vacuum, at 0 K, with the film strained to the substrate. Indices are on the axes of each space group's standard setting. Each crystal was relaxed beforehand in r²SCAN+rVV10 in VASP. The learned potential PET-MAD ranked its faces and endings, and with D3 chose the arrangement, and but for magnetic metals and some other magnets set the film's thinning and inner displacements and each slab's far face, which DFT holds as they are. r²SCAN+rVV10 in our DFT code (PAW, 480 eV, dipole correction) relaxed up to 6 Å on each side of the interface, and the same atoms of each slab alone, for up to three pairs of endings. The values are those of the pair with the highest work of separation less the cost of its two cuts, which is the potential's less what the bare slabs gain in DFT.", "check_against_measurements": {"summary": "The works were compared with published values for 30 pairs. The 6 pairs of solid elements, whose values rest on estimated surface energies, were 0.27 J/m² off (root mean square), but the 24 of a metal on a carbide, nitride or boride, mostly measured as liquid drops and then raised by 28% (the median by which the solid metals' calculated surface energies exceed their liquids' measured surface tensions), were 1.3 J/m² too high on average, and their differences hardly beat predicting none (1.15 against 1.26 J/m²). The work functions of 41 faces, nearly all of elements, were 0.31 eV off, and 0.11 eV too low on average. Works between other compounds, and the distance, are unchecked. About a fifth of the library was added after this comparison: most of its magnets, ordered alloys and semimetals, every crystal of over 24 atoms, and those with Pr, Nd or a noble gas.", "properties": {"work of separation": {"bar": "missed, with an error in a change of 1.18 J/m², against a bar of 0.45 and 1.44 for predicting no change", "least_change_taken_as_resolved": "1.45 J/m²"}, "contact potential": {"bar": "missed, with an error in a change of 0.41 eV, against a bar of 0.30 and 0.82 for predicting no change", "least_change_taken_as_resolved": "0.45 eV"}}}, "warnings": ["Nothing tests how far the two crystals would react in time, or whether this interface could be grown. Other faces, endings or oxygen contents can give very different values."], "substrate": {"formula": "Hf5Te4", "space_group": "I4/m", "lattice_lengths_A": [10.664, 10.664, 3.773], "face": "(110)", "cells_in_the_ending": 1, "outer_planes_before_relaxing": "HfTe, Te at 0.8 Å, Hf at 2.1 Å, Hf at 2.5 Å", "on_the_relaxed_bare_face": "each element's outermost atom lies at a depth of 0.0 Å for Te and 0.4 Å for Hf", "bare_work_function_eV": 3.5}, "film": {"formula": "YSi2", "space_group": "I4_1/amd", "lattice_lengths_A": [3.953, 3.953, 14.593], "face": "(101)", "cells_in_the_ending": 1, "outer_planes_before_relaxing": "Si, Y at 0.6 Å, Y at 1.6 Å, Si at 2.2 Å", "on_the_relaxed_bare_face": "each element's outermost atom lies at a depth of 0.0 Å for Si and 0.7 Å for Y", "note": "The lattice lengths are the unstrained crystal's, and the bare levels the strained film's.", "bare_work_function_eV": 3.67}, "fit": "2 cells of YSi₂(101) on 2 of Hf₅Te₄(110), with [11-1] along [001], in 56.9 Å² and 84 atoms; the film is strained by −1.4% and −3.5% in the plane and +3.0% along its normal", "values": {"work_of_separation_J_per_m2": 1.23, "shortest_distance_across_A": 2.66, "contact_potential_eV": 0.16}, "standard_errors": {"work_of_separation_J_per_m2": 0.03, "contact_potential_eV": 0.43, "shortest_distance_across_A": 0.05}, "definitions": {"work_of_separation_J_per_m2": "The energy to part the interface into two relaxed slabs, with the film still strained.", "shortest_distance_across_A": "The shortest distance between an atom of the substrate and one of the film.", "contact_potential_eV": "The film's work function less the substrate's, on the bare faces that join.", "standard_errors": "Rough allowances for tied endings, a field in a slab, charge in r²SCAN's bands or a semimetal's gap on the k-mesh. They aren't statistical, and leave out the method's own error."}, "search": ["the learned potential PET-MAD, with D3's dispersion, relaxed 48 placings of 3 pairs of endings, and has a work of separation of 1.31 J/m² for this one", "Hf₅Te₄ ends, before relaxing and in one cell of its face, in HfTe, Te at 0.8 Å, Hf at 2.1 Å, Hf at 2.5 Å", "YSi₂ ends, before relaxing and in one cell of its face, in Si, Y at 0.6 Å, Y at 1.6 Å, Si at 2.2 Å"], "other_endings": ["in the same DFT with YSi₂ ending in Y, Si at 0.6 Å, Si at 1.3 Å, Si at 1.6 Å, which ranks 0.04 J/m² behind: contact potential −0.69 eV and work of separation 1.28 J/m², with a bare work function of 2.81 eV for YSi₂ and Si–Hf nearest across (its joined cell's furthest atom, of Si, moved 0.80 Å)", "in the same DFT with YSi₂ ending in Si, Si at 0.3 Å, Si at 1.0 Å, Y at 1.6 Å, which ranks 0.15 J/m² behind: contact potential +1.26 eV and work of separation 1.11 J/m², with a bare work function of 4.76 eV for YSi₂ and Si–Hf nearest across (its joined cell's furthest atom, of Si, moved 0.63 Å)", "another pair of endings ties with the first, in this ranking or in the potential's alone, so its values could have come first"], "bonding": "shortest distance across 2.66 Å (Si–Hf, the film's atom first); contacts within 1.17 times their covalent radii and 0.7 Å of both atoms' shortest: Si–Hf 3.5 per nm² at 2.66–2.67 Å, Y–Te 5.3 per nm² at 3.18–3.42 Å", "structure": {"cell_A": [[-7.547, 0.0, 0.0], [1.887, -7.541, 0.0], [0.0, 0.0, 43.2]], "symbols": "Te Hf Te Hf Hf Hf Te Hf Te Te Hf Te Hf Hf Hf Te Hf Te Te Hf Te Hf Hf Hf Te Hf Te Te Hf Te Hf Hf Hf Te Hf Te Si Si Si Y Y Si Si Si Si Y Y Si Si Si Si Y Y Si Si Si Si Y Y Si Si Si Si Y Y Si Si Si Si Y Y Si Si Si Si Y Y Si Si Si Si Y Y Si", "substrate_atoms": 36, "positions_from_the_learned_potential_A": [[-0.0, -1.7, 6.85], [-0.0, -7.11, 7.27], [-5.66, -4.98, 7.57], [-5.66, -2.45, 8.95], [-3.78, -0.01, 9.46], [0.0, -5.11, 9.82], [0.0, -2.54, 11.17], [-5.66, -0.44, 11.84], [-5.66, -5.78, 11.95], [-5.66, -1.76, 14.41], [-5.66, -7.1, 14.52], [0.01, -4.99, 15.19], [0.07, -2.39, 16.54], [-1.92, -0.01, 16.91], [-5.55, -5.06, 17.36], [-5.65, -2.5, 18.91], [-0.09, -0.37, 19.24], [-0.02, -5.69, 19.24], [-3.77, -1.7, 6.85], [-3.78, -7.11, 7.27], [-1.89, -4.98, 7.57], [-1.89, -2.45, 8.95], [-0.0, -0.01, 9.46], [-3.77, -5.11, 9.82], [-3.77, -2.54, 11.17], [-1.89, -0.44, 11.84], [-1.89, -5.78, 11.95], [-1.89, -1.76, 14.41], [-1.89, -7.1, 14.52], [-3.78, -4.99, 15.07], [-3.83, -2.45, 16.53], [-3.74, -7.52, 16.97], [-1.99, -5.09, 17.32], [-1.89, -2.56, 18.66], [-3.64, -0.46, 19.48], [-3.7, -5.83, 19.63], [-0.49, -2.13, 36.35], [-1.18, -4.31, 35.98], [-4.33, -1.12, 35.44], [-5.95, -3.56, 34.74], [-2.14, -2.56, 33.7], [-4.73, -1.23, 33.14], [-6.88, -1.81, 32.45], [-0.04, -4.0, 32.11], [-3.15, -0.81, 31.46], [-4.83, -3.28, 30.82], [-1.04, -2.26, 29.84], [-3.7, -0.98, 29.2], [-5.88, -1.55, 28.55], [-6.57, -3.74, 28.17], [-1.21, -4.3, 27.53], [-3.88, -3.02, 26.89], [-0.04, -1.98, 25.94], [-1.78, -4.48, 25.3], [-4.87, -1.27, 24.62], [-5.53, -3.47, 24.26], [-0.16, -4.04, 23.71], [-2.81, -2.74, 23.07], [-6.57, -1.78, 22.09], [-0.77, -4.07, 21.53], [0.45, -5.9, 36.35], [-2.13, -0.54, 35.98], [-3.39, -4.89, 35.44], [-5.01, -7.33, 34.74], [-1.2, -6.33, 33.7], [-3.78, -5.0, 33.14], [-5.93, -5.58, 32.45], [-0.98, -0.23, 32.11], [-2.2, -4.58, 31.46], [-3.89, -7.05, 30.82], [-0.1, -6.03, 29.84], [-2.76, -4.75, 29.2], [-4.94, -5.32, 28.55], [-5.63, -7.51, 28.17], [-2.15, -0.53, 27.53], [-2.94, -6.79, 26.89], [0.9, -5.78, 25.93], [-2.71, -0.7, 25.28], [-3.92, -5.07, 24.6], [-4.62, -7.23, 24.2], [-1.13, -0.29, 23.64], [-1.83, -6.48, 22.99], [-5.79, -5.53, 22.02], [-1.68, -0.58, 21.4]], "relaxed_positions_A": [[-0.0, -1.7, 6.85], [-0.0, -7.11, 7.27], [-5.66, -4.98, 7.57], [-5.66, -2.45, 8.95], [-3.78, -0.01, 9.46], [0.0, -5.11, 9.82], [0.0, -2.54, 11.17], [-5.66, -0.44, 11.84], [-5.66, -5.78, 11.95], [-5.66, -1.76, 14.41], [-5.66, -7.1, 14.52], [0.01, -4.99, 15.26], [0.09, -2.38, 16.57], [-1.92, -0.01, 16.89], [-5.51, -5.03, 17.38], [-5.63, -2.42, 18.95], [-0.25, -0.44, 19.22], [0.02, -5.61, 19.24], [-3.77, -1.7, 6.85], [-3.78, -7.11, 7.27], [-1.89, -4.98, 7.57], [-1.89, -2.45, 8.95], [-0.0, -0.01, 9.46], [-3.77, -5.11, 9.82], [-3.77, -2.54, 11.17], [-1.89, -0.44, 11.84], [-1.89, -5.78, 11.95], [-1.89, -1.76, 14.41], [-1.89, -7.1, 14.52], [-3.78, -5.0, 15.09], [-3.89, -2.45, 16.54], [-3.78, -7.54, 16.98], [-2.02, -5.16, 17.35], [-1.95, -2.64, 18.61], [-3.5, -0.44, 19.44], [-3.73, -6.0, 19.7], [-0.38, -2.09, 36.42], [-1.07, -4.27, 36.05], [-4.22, -1.09, 35.51], [-5.84, -3.53, 34.81], [-2.03, -2.52, 33.77], [-4.61, -1.19, 33.21], [-6.76, -1.78, 32.52], [0.08, -3.97, 32.18], [-3.03, -0.77, 31.53], [-4.72, -3.24, 30.89], [-0.93, -2.23, 29.91], [-3.59, -0.95, 29.27], [-5.77, -1.51, 28.62], [-6.46, -3.7, 28.24], [-1.09, -4.26, 27.6], [-3.83, -2.98, 26.93], [0.01, -1.98, 25.99], [-1.74, -4.45, 25.39], [-4.87, -1.25, 24.67], [-5.49, -3.45, 24.19], [-0.14, -4.05, 23.76], [-2.73, -2.7, 23.2], [-6.66, -1.77, 22.15], [-0.83, -4.09, 21.58], [0.56, -5.86, 36.42], [-2.01, -0.5, 36.05], [-3.27, -4.86, 35.51], [-4.9, -7.3, 34.81], [-1.09, -6.29, 33.77], [-3.67, -4.96, 33.21], [-5.82, -5.55, 32.52], [-0.87, -0.2, 32.18], [-2.09, -4.54, 31.53], [-3.77, -7.01, 30.89], [0.01, -6.0, 29.91], [-2.65, -4.72, 29.27], [-4.82, -5.28, 28.62], [-5.52, -7.47, 28.24], [-2.04, -0.49, 27.6], [-2.88, -6.76, 26.92], [0.95, -5.76, 25.99], [-2.69, -0.68, 25.35], [-3.88, -5.06, 24.66], [-4.63, -7.22, 24.19], [-1.16, -0.27, 23.67], [-1.81, -6.47, 23.1], [-5.87, -5.57, 22.02], [-1.73, -0.59, 21.42]], "largest_force_eV_per_A": 0.059}, "run_times": ["structure search with the learned potential PET-MAD and D3 (84 atoms): 136 s on 16 vCPUs (Intel Xeon).", "r²SCAN+rVV10 relaxation of a slab in our DFT code, 7 runs (36 to 84 atoms): 34 to 232 s each on 16 vCPUs (AMD EPYC, Intel Xeon).", "r²SCAN+rVV10 single point of a slab in our DFT code, 7 runs (36 to 84 atoms): 22 to 229 s each on 16 vCPUs (AMD EPYC, Intel Xeon)."]}